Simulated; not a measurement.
{"formula": "Na2PtC2", "space_group": "P-3m1", "property": "surface energy and band edges", "of": {"face": "(1 0 -1 0)", "termination": "Na, with PtC2 at 1.29 Å beneath it as cut"}, "method": {"name": "r²SCAN on a slab, with HSE06 for the band edges that are marked so", "program": "dft", "known_error": "In our tests on ten faces, ionisation energies were on average 0.4 eV off in HSE06 and 0.8 in r²SCAN, and up to 1.1 and 1.7 too low (MgO), and seven faces' affinities 0.3 and 0.4 eV off on average, and up to 0.9 and 1.2; the surface energy is untested."}, "notes": ["The cut breaks 8.6 Na–C (2.65 Å) bonds per nm², for the two new faces together.", "The slab is bare and stoichiometric. A learned potential (PET-OMat) chose its cut and starting positions, from which r²SCAN relaxed it, with its middle held. A reconstruction may have been missed.", "The remaining notes are on the crystal's structure and ground state.", "The ground state's two gaps alone don't show whether spin–orbit coupling has inverted the bands.", "In an intermetallic compound, boride, carbide or silicide of a transition metal, the gap in r²SCAN can be too wide as well as too narrow.", "With spin–orbit coupling a gap in r²SCAN is usually too narrow, unless the bands are inverted, so it needn't be nearer the real one than the gap without."], "caution": "Some of these results are doubtful; see the notes after them.", "structure": {"cell": {"a": 4.484, "c": 5.189}, "sites": [["Na", "2d", "1/3", "2/3", 0.272], ["Pt", "1a", 0, 0, 0], ["C", "2c", 0, 0, 0.3781]], "relaxed_in": "r²SCAN", "starting_structure": "a calculated one from the Materials Project", "slab": {"atoms": 30, "thickness_A": 23.3, "surface_cell": {"a": 4.48, "b": 5.19, "gamma": 90.0}}}, "values": {"surface_energy_J_per_m2": 0.35, "ionisation_energy_eV": 2.99, "electron_affinity_eV": 2.56, "ionisation_energy_hse06_eV": 3.38, "electron_affinity_hse06_eV": 2.46, "gap_at_face_eV": 0.43, "tensile_surface_stress_averaged_over_directions_N_per_m": 0.4, "outer_atoms_move_out_from_slab_middle_A": {"Na": -0.21}}, "ground_state": {"method": "r²SCAN", "program": "dft", "energy_above_hull_meV_per_atom": 0, "magnetic_order": "none"}, "notes_on_the_results": {"notes": ["The final run, on a finer mesh than the relaxation's, leaves forces of up to 0.20 eV/Å, so the moves are rough.", "The values leave out spin–orbit coupling, which takes the crystal's gap from 0.43 to 0.15 eV, and can move both band edges. If it inverts the bands, the real face may have states that cross the gap."]}, "run_times": {"this_property": ["The learned potential PET-OMat, first guess at the structure, which DFT may not use (5 atoms): 6 s on 4 vCPUs (AMD EPYC).", "The learned potential PET-OMat, screening and relaxations of candidate slabs, 2 runs (at most 128 atoms): 43 s (1 face) and 3.0 min (12 faces) on 16 vCPUs (Intel Xeon).", "r²SCAN relaxation in a fixed cell, 4 runs (cell with vacuum): from 11 s (20 atoms, 25 k-points, 5 steps) to 22 s (45 atoms, 15 k-points, 4 steps) on 16 vCPUs (AMD EPYC), summing to 69 s.", "r²SCAN single point, 4 runs (cell with vacuum): from 8 s (20 atoms, 42 k-points) to 20 s (45 atoms, 24 k-points) on 16 vCPUs (AMD EPYC), summing to 56 s.", "r²SCAN single point, 4 runs: from 13 s (5 atoms, 378 k-points) to 25 s (30 atoms, 12 k-points, cell with vacuum) on 4 vCPUs (AMD EPYC), summing to 68 s.", "r²SCAN single point with band energies, 2 runs (cell with vacuum): 40 s (45 atoms, 24 k-points, bands at 29 k-points) and 44 s (30 atoms, 42 k-points, bands at 33 k-points) on 16 vCPUs.", "r²SCAN single point with band energies, 2 runs (5 atoms, bands at 1 k-point): 5 s (180 k-points) and 5 s (243 k-points) on 4 vCPUs (AMD EPYC).", "HSE06 single point with band energies (5 atoms, 180 k-points, bands at 2 k-points): 14 s on 16 vCPUs (AMD EPYC).", "HSE06 single point, 2 runs (cell with vacuum): 31 s (20 atoms, 16 k-points) and 73 s (30 atoms, 12 k-points) on 16 vCPUs (AMD EPYC).", "Together these used 2.5 vCPU-hours.", "These runs were for 2 cuts of its faces together."]}}